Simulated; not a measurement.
{"formula": "Y4SiAsS2", "space_group": "P2/m", "property": "orbital make-up of the electronic states", "method": {"name": "r²SCAN, with Löwdin's projections of the states", "program": "our DFT code", "known_error": "In our tests on 61 crystals, our DFT code and VASP agreed within 0.05 eV on a centre and 1 point on a share nine times in ten, but another choice of orbitals often changes a share by 10 to 60% of itself, and typically moves a centre by 0.1 eV, or by 0.3 for an early metal's d and 0.7 for a metal's p."}, "notes": ["Our DFT code projects the states on free atoms' orbitals, made orthogonal by Löwdin's method, and our own script averages over energy, so counts and shares are approximate.", "A shell's centre is the mean energy of the middle 80% of its filled states, over all its element's atoms, and its marks are the means around their 10% and 90% points. Its count includes its share of the bonds, so a formally empty shell has one too.", "Energies are from the Fermi level, and states are counted down to −17 eV. A shell may have gaps between its marks, so its centre is a mean and needn't be a level. Weight in a distant band can pull a mark far out, and the centre too.", "Densities of states are of both spins, and are converged to about 5%, except beside narrow peaks and in dips. Those at the Fermi level are averaged over about 0.1 eV, so beside a steep edge they take in its tail.", "The rest of the states lies in shells that aren't named, such as most elements' outer s, or in no orbital, as between the atoms. Most metals' empty p shells aren't projected on, so their neighbours' counts and shares take in part of that weight.", "The d shell of Y is wide enough to take in part of the neighbours' states, so its weight in the filled states and at the Fermi level can be too high."], "values": {"filled_shells": {"Y 4d": {"electrons_per_atom": 2.0, "centre_eV": null, "lower_mark_eV": null, "upper_mark_eV": -0.9}, "Si 3p": {"electrons_per_atom": 3.2, "centre_eV": -1.84, "lower_mark_eV": -3.4, "upper_mark_eV": -1.1}, "As 4s": {"electrons_per_atom": 1.5, "centre_eV": -11.21, "lower_mark_eV": -11.4, "upper_mark_eV": -10.7}, "As 4p": {"electrons_per_atom": 3.9, "centre_eV": -3.07, "lower_mark_eV": -4.2, "upper_mark_eV": -2.0}, "S 3p": {"electrons_per_atom": 4.7, "centre_eV": -4.95, "lower_mark_eV": -5.7, "upper_mark_eV": -3.8}}, "states_at_the_fermi_level_per_eV_per_atom": 0.21, "mean_states_per_eV_per_atom_in_ranges_from_the_fermi_level": {"−1.5 to 0 eV": 0.24, "−0.3 to 0 eV": 0.19, "0 to 0.3 eV": 0.28, "0 to 1.5 eV": 0.4}, "shares_at_the_fermi_level_percent": {"Y 4d": 78, "Si 3p": 7, "S 3p": 6, "As 4p": 4, "the rest": 5}, "states_at_the_fermi_level_per_eV_per_atom_of_its_element": {"Y 4d": 0.33, "Si 3p": 0.11, "As 4s": 0.002, "As 4p": 0.064, "S 3p": 0.047}}, "structure": {"cell": {"a": 6.969, "b": 4.039, "c": 7.003, "beta": 109.53}, "sites": [["Y", "2m", 0.2461, 0, 0.7529], ["Y", "2n", 0.2459, 0.5, 0.2457], ["Si", "1a", 0, 0, 0], ["As", "1f", 0, 0.5, 0.5], ["S", "1e", 0.5, 0.5, 0], ["S", "1g", 0.5, 0, 0.5]], "relaxed_in": "r²SCAN", "starting_structure": "a calculated one from the Alexandria database"}, "ground_state": {"method": "r²SCAN", "program": "our DFT code", "energy_above_hull_meV_per_atom": 18, "magnetic_order": "none"}, "notes_on_the_results": {"notes": ["Part of Y 4d lies far down, among the s bands, which pull its lower mark down to −9.2 eV, and can pull its centre too, which comes out at −3.41 eV, so neither is given as a value.", "Within 1.5 eV of the Fermi level the density of states, per eV and atom and averaged over about 0.1 eV, is highest (0.63) at −1.45 eV. It stays above half of that from −2.33 to −1.23 eV, which reaches beyond those 1.5 eV. Within 1.5 eV of the Fermi level it is lowest (0.085) at −0.70 eV."]}, "run_times": {"this_property": ["Our DFT code, r²SCAN single point with density of states (8 atoms, 324 k-points, 1,600-point k-mesh for the density of states): 29 s on 16 vCPUs (AMD EPYC)."]}}